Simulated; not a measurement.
{"material": "amorphous SiO₂/largely crystalline HfO₂ with an oxide layer of 50% La and 50% Lu, at 10.9×10¹⁴ cations/cm²", "family": "thinner and thicker dipole layers between amorphous silica and largely crystalline hafnia", "design": {"dopant": "La", "codopant": "Lu", "share": 50, "cations": 12}, "added_cations_1e14_per_cm2": {"La": 5.44, "Lu": 5.44}, "method": "Learned potentials made this structure. NEP89 quenched the two films, and PET-MAD relaxed them, and then, with every mass set to 25 u, melted the middle of the stack at 5000 K, held it at 3200 K for 4.5 ps, cooled it to 1400 K in 9 ps and then to 100 K, and relaxed it. r²SCAN at 500 eV (PAW, Γ point, dipole correction) then relaxed it for up to 12 steps, towards 0.12 eV/Å. Atoms tagged 0 stayed where the potentials put them, and those tagged 2 moved as one body. The undoped stacks' and crystalline oxides' values were calculated beforehand in the DFT code, with the same PAW files. A threshold shift is the vacuum step of a blank, which is the same stack with a layer of HfO₂, less this stack's. The blank's layer has as many cations as this one. What HSE06 adds to the blank is taken from a blank with eight. No cell was tested for whether bonds still join the silica to the hafnia.", "check_against_measurements": "At this dose the method failed its check. With La, Al and Y, mean shifts from the blank were 0.37 V off, where predicting no shift gives 0.29, though the three came out in the measured order. From the stack with no layer, which wasn't the check's zero, they were 0.20 V off. The measured values were interpolated or scaled from other doses, and the other elements and quantities are unchecked at this one. Measured with La alone, in other stacks: −55 mV for each 10¹⁴/cm² (Suarez-Segovia et al., IEEE Electron Device Letters), and −0.35 V from a cap of unknown dose (Sato et al., VLSI Symposium 2008). No measured shift was compared for Lu.", "limits": "There is no silicon channel, gate metal or fixed charge, and the layer was put at the interface by hand. The potentials have no explicit long-range electrostatics. PET-MAD's energies favour large dipoles more than r²SCAN's do, so it probably exaggerates differences between layers. The slab's free faces can set its gap. The melt's height is fixed by an assumed volume for each oxide, which the added thickness mostly repeats.", "note": "This is one small glass. Its step scatters from glass to glass by 0.6 to 1.2 V, depending on the layer, so only the mean of many is a prediction. A state's shares are as the DFT code divides it among the atoms, and another division would give other shares.", "zero_of_the_shifts": "The blank only adds HfO₂ to HfO₂, which should shift nothing, yet its vacuum step lies 0.41 ± 0.05 V from that of the stack with no layer, for an unknown cause. So the zero of these shifts is unsure by about that much, and those from the blank were mostly more negative than the measured ones.", "threshold_shift_of_all_cells_V": {"mean": -0.626, "standard_error": 0.07, "cells": 127, "mean_from_the_stack_with_no_layer": -0.213}, "r2SCAN": {"vacuum_step_hafnia_less_silica_eV": -2.061, "slab_gap_eV": 3.412, "highest_filled_state_shares": {"Si": 0.0, "O": 0.91, "Hf": 0.0, "Lu": 0.06, "La": 0.02}, "lowest_empty_state_shares": {"Si": 0.0, "O": 0.39, "Hf": 0.61, "Lu": 0.0, "La": 0.0}, "threshold_shift_V": 0.478, "largest_force_left_eV_per_angstrom": 0.8, "dopants": {"La": {"effective_coordination_number": 5.0, "oxygen_bond_angstrom": 2.424, "share_of_its_oxygens_on_Si": 0.52, "share_of_its_oxygens_on_Hf": 0.33}, "Lu": {"effective_coordination_number": 5.11, "oxygen_bond_angstrom": 2.202, "share_of_its_oxygens_on_Si": 0.46, "share_of_its_oxygens_on_Hf": 0.31}}, "Si_O_Si_bridges": 40, "oxygens_on_one_Si": 16, "O_O_bonds": 0}, "structure_from_the_learned_potentials": {"cell_angstrom": [10.5, 10.5, 30.0], "elements": "Si Si O O O O O Si O O Si O O O Si O O O Si O O Si Si O O O O Si O O O O Si O Si O Si O Si O O O O O Si O Si Si Si O O Si Si O O O O O O Si O O O O O Si O Si Si O Si O O O O Hf O Hf Hf Hf O O O O O O Hf Hf Hf O O O Hf Hf Hf O O O O O Hf O O O O Hf Hf O O Hf O Hf O O O Hf Hf O O O Hf Hf O O Hf O Hf Hf O Hf O Hf O O O O O O O O O O O O O O Lu La La Lu O Lu O O O O O Lu O O O O La La O O O O O La Lu Lu O La", "tags": "000111010100000011001001000110110001111011011111100000000101101100010110222122122112112112122112112122221111222212121212121111222122111111112222111111111111111111111111111111", "positions_angstrom": [[7.484, 8.54, 6.078], [7.099, 0.85, 6.067], [1.597, 6.34, 5.736], [7.836, 8.943, 10.98], [7.659, 3.574, 11.771], [0.81, 10.146, 14.01], [4.735, 9.194, 8.745], [2.072, 7.466, 11.178], [6.748, 2.186, 5.201], [8.158, 1.111, 11.041], [2.865, 2.581, 6.203], [6.34, 3.605, 7.311], [8.898, 7.745, 6.125], [1.711, 3.65, 5.767], [1.023, 4.974, 6.378], [5.766, 0.5, 6.967], [3.746, 5.034, 14.239], [8.416, 6.079, 11.656], [5.43, 6.338, 5.842], [4.28, 2.982, 5.563], [8.524, 10.224, 16.501], [6.027, 9.98, 8.217], [9.657, 0.68, 7.897], [2.876, 9.983, 17.605], [5.428, 6.012, 7.457], [2.886, 7.628, 7.693], [1.308, 4.886, 7.98], [8.644, 2.324, 11.962], [1.302, 6.32, 10.323], [9.919, 5.189, 6.186], [6.285, 0.375, 9.558], [3.58, 7.663, 14.658], [6.574, 5.019, 8.094], [10.076, 2.051, 8.692], [5.82, 3.424, 5.77], [1.719, 2.792, 10.026], [8.798, 10.158, 10.661], [5.456, 1.754, 11.933], [2.931, 6.417, 13.898], [6.456, 7.503, 5.412], [3.821, 1.195, 9.955], [10.079, 4.535, 9.678], [7.07, 8.876, 7.627], [3.1, 6.703, 12.203], [7.232, 5.058, 11.243], [6.747, 4.888, 9.683], [7.823, 5.696, 15.663], [5.152, 0.636, 10.749], [0.024, 9.232, 12.947], [3.097, 2.569, 7.803], [2.08, 8.963, 5.607], [1.762, 10.338, 6.437], [2.645, 7.499, 6.088], [8.332, 1.097, 7.087], [2.472, 10.2, 7.881], [7.482, 9.965, 5.267], [10.321, 6.966, 8.137], [2.623, 8.557, 10.125], [4.007, 6.961, 5.399], [0.485, 5.753, 9.061], [4.84, 9.841, 11.685], [2.395, 1.121, 5.683], [9.353, 10.141, 9.108], [4.053, 3.831, 9.979], [0.201, 0.15, 6.767], [9.241, 6.435, 7.015], [7.943, 5.784, 7.707], [0.138, 2.999, 9.873], [3.154, 8.936, 8.615], [10.106, 10.156, 11.683], [3.219, 2.612, 9.396], [5.884, 4.93, 5.114], [5.54, 4.293, 22.869], [5.542, 7.793, 22.863], [8.067, 0.8, 23.063], [0.042, 7.824, 20.723], [8.064, 7.798, 23.06], [4.283, 0.793, 24.446], [5.355, 0.594, 20.791], [9.533, 4.296, 24.458], [2.813, 7.79, 23.054], [4.162, 9.463, 21.049], [4.191, 6.145, 20.937], [0.292, 0.806, 22.865], [1.425, 5.98, 21.178], [9.099, 4.223, 19.035], [4.284, 4.291, 24.452], [7.805, 2.71, 19.355], [2.691, 9.565, 19.595], [5.573, 2.545, 24.826], [3.932, 7.866, 19.101], [0.289, 4.293, 22.875], [9.533, 7.796, 24.447], [8.013, 6.125, 19.237], [0.005, 4.296, 20.689], [3.134, 2.539, 24.881], [1.391, 9.606, 21.194], [9.31, 2.62, 21.003], [0.325, 9.548, 24.809], [6.216, 0.125, 19.074], [1.701, 9.544, 23.342], [0.291, 7.792, 22.865], [2.817, 0.796, 23.056], [3.134, 9.541, 24.867], [6.565, 4.569, 19.161], [10.405, 0.892, 20.748], [5.407, 4.494, 20.775], [5.268, 9.303, 16.609], [8.383, 6.051, 24.88], [9.536, 0.797, 24.45], [5.544, 0.803, 22.867], [1.697, 2.543, 23.355], [1.474, 7.787, 19.303], [5.573, 9.544, 24.814], [3.757, 4.007, 19.752], [6.949, 6.046, 23.352], [2.421, 2.584, 19.135], [8.065, 4.296, 23.072], [1.135, 0.822, 19.106], [3.135, 6.046, 24.878], [5.354, 7.798, 20.683], [6.952, 9.548, 23.35], [1.41, 2.578, 21.107], [2.978, 5.924, 17.421], [7.965, 9.511, 19.51], [6.377, 2.521, 20.969], [4.282, 7.791, 24.442], [1.697, 6.04, 23.354], [8.386, 9.547, 24.878], [2.735, 6.031, 19.49], [0.324, 6.048, 24.826], [6.949, 2.547, 23.357], [3.757, 1.086, 19.693], [1.171, 8.039, 16.444], [6.747, 9.505, 21.234], [3.36, 2.477, 17.374], [6.725, 6.101, 21.2], [1.279, 4.395, 19.033], [9.388, 9.573, 20.986], [8.855, 0.871, 19.227], [8.385, 2.546, 24.886], [5.573, 6.045, 24.818], [0.325, 2.543, 24.829], [2.814, 4.292, 23.069], [9.25, 7.952, 19.05], [8.967, 1.994, 13.493], [7.073, 8.897, 15.698], [4.669, 3.964, 16.193], [8.055, 1.99, 15.696], [3.46, 8.067, 16.773], [8.304, 6.178, 17.171], [9.901, 6.374, 13.139], [10.175, 2.676, 11.42], [5.379, 1.745, 15.397], [9.277, 5.425, 14.922], [5.908, 5.544, 12.037], [0.925, 8.03, 12.2], [0.792, 1.73, 13.741], [2.913, 1.964, 13.469], [9.372, 8.332, 13.634], [6.957, 4.328, 15.688], [6.724, 7.782, 19.187], [6.366, 8.047, 12.4], [0.572, 6.024, 16.616], [7.057, 6.913, 14.913], [9.409, 6.073, 20.769], [6.829, 2.259, 17.693], [0.1, 1.811, 15.711], [6.397, 9.743, 13.959], [4.257, 3.828, 12.192], [4.711, 0.639, 13.634], [4.89, 0.752, 17.394], [1.348, 6.068, 14.18], [0.395, 10.263, 16.727]]}, "structure_after_r2SCAN": {"cell_angstrom": [10.5, 10.5, 30.0], "elements": "Si Si O O O O O Si O O Si O O O Si O O O Si O O Si Si O O O O Si O O O O Si O Si O Si O Si O O O O O Si O Si Si Si O O Si Si O O O O O O Si O O O O O Si O Si Si O Si O O O O Hf O Hf Hf Hf O O O O O O Hf Hf Hf O O O Hf Hf Hf O O O O O Hf O O O O Hf Hf O O Hf O Hf O O O Hf Hf O O O Hf Hf O O Hf O Hf Hf O Hf O Hf O O O O O O O O O O O O O O Lu La La Lu O Lu O O O O O Lu O O O O La La O O O O O La Lu Lu O La", "tags": "000111010100000011001001000110110001111011011111100000000101101100010110222122122112112112122112112122221111222212121212121111222122111111112222111111111111111111111111111111", "positions_angstrom": [[7.484, 8.54, 6.078], [7.099, 0.85, 6.067], [1.597, 6.34, 5.736], [7.921, 8.981, 10.884], [7.639, 3.618, 11.748], [0.767, 10.298, 13.916], [4.735, 9.194, 8.745], [2.093, 7.492, 11.116], [6.748, 2.186, 5.201], [8.231, 1.193, 10.797], [2.865, 2.581, 6.203], [6.34, 3.605, 7.311], [8.898, 7.745, 6.125], [1.711, 3.65, 5.767], [1.023, 4.974, 6.378], [5.766, 0.5, 6.967], [3.833, 5.198, 14.179], [8.365, 6.155, 11.428], [5.43, 6.338, 5.842], [4.28, 2.982, 5.563], [8.026, 10.478, 16.62], [6.027, 9.98, 8.217], [9.657, 0.68, 7.897], [2.542, 10.619, 17.08], [5.428, 6.012, 7.457], [2.886, 7.628, 7.693], [1.308, 4.886, 7.98], [8.592, 2.335, 11.843], [1.129, 6.38, 10.391], [9.919, 5.189, 6.186], [6.281, 0.363, 9.549], [3.483, 7.849, 14.313], [6.574, 5.019, 8.094], [10.076, 2.051, 8.692], [5.82, 3.424, 5.77], [1.712, 2.77, 10.016], [8.856, 10.202, 10.572], [5.533, 1.662, 11.9], [2.958, 6.474, 13.685], [6.456, 7.503, 5.412], [3.808, 1.169, 9.937], [10.066, 4.525, 9.657], [7.07, 8.876, 7.627], [3.139, 6.646, 12.013], [7.187, 5.085, 11.188], [6.689, 4.844, 9.662], [7.753, 6.065, 15.202], [5.134, 0.605, 10.722], [0.067, 9.328, 12.849], [3.097, 2.569, 7.803], [2.08, 8.963, 5.607], [1.762, 10.338, 6.437], [2.645, 7.499, 6.088], [8.332, 1.097, 7.087], [2.472, 10.2, 7.881], [7.482, 9.965, 5.267], [10.321, 6.966, 8.137], [2.601, 8.582, 10.084], [4.007, 6.961, 5.399], [0.457, 5.75, 9.052], [4.798, 9.791, 11.628], [2.395, 1.121, 5.683], [9.42, 10.085, 9.042], [4.043, 3.792, 10.078], [0.201, 0.15, 6.767], [9.241, 6.435, 7.015], [7.943, 5.784, 7.707], [0.148, 3.0, 9.856], [3.154, 8.936, 8.615], [10.161, 10.261, 11.59], [3.229, 2.607, 9.41], [5.884, 4.93, 5.114], [5.297, 5.043, 22.241], [5.3, 8.544, 22.234], [7.825, 1.55, 22.435], [-0.218, 8.581, 20.118], [7.822, 8.548, 22.432], [4.041, 1.543, 23.818], [5.153, 1.302, 20.142], [9.291, 5.046, 23.83], [2.571, 8.54, 22.425], [3.95, 10.199, 20.502], [4.005, 6.9, 20.36], [0.05, 1.556, 22.237], [1.202, 6.682, 20.592], [8.86, 4.983, 18.449], [4.042, 5.042, 23.824], [7.54, 3.49, 18.79], [2.469, 10.294, 19.084], [5.331, 3.296, 24.198], [3.712, 8.603, 18.54], [0.046, 5.044, 22.247], [9.291, 8.547, 23.819], [7.835, 6.866, 18.662], [-0.23, 5.035, 20.101], [2.891, 3.289, 24.253], [1.132, 10.351, 20.615], [9.037, 3.392, 20.431], [0.082, 10.298, 24.181], [5.783, 0.574, 18.395], [1.459, 10.294, 22.714], [0.049, 8.542, 22.236], [2.575, 1.547, 22.428], [2.892, 10.292, 24.239], [6.266, 5.37, 18.483], [10.108, 1.647, 20.144], [5.174, 5.245, 20.162], [4.737, 9.991, 15.688], [8.141, 6.802, 24.252], [9.294, 1.548, 23.821], [5.302, 1.554, 22.239], [1.455, 3.294, 22.727], [1.264, 8.525, 18.767], [5.33, 10.295, 24.186], [3.54, 4.71, 19.166], [6.707, 6.796, 22.723], [2.154, 3.266, 18.548], [7.822, 5.047, 22.444], [0.865, 1.553, 18.558], [2.892, 6.796, 24.249], [5.182, 8.577, 20.026], [6.71, 10.298, 22.722], [1.157, 3.336, 20.513], [2.93, 6.518, 16.992], [7.726, 10.251, 18.636], [6.154, 3.274, 20.38], [4.04, 8.541, 23.813], [1.454, 6.791, 22.726], [8.144, 10.297, 24.25], [2.534, 6.764, 18.983], [0.081, 6.798, 24.198], [6.707, 3.298, 22.729], [3.486, 1.803, 19.161], [0.952, 8.38, 15.987], [6.537, 10.241, 20.585], [3.143, 3.17, 16.841], [6.524, 6.861, 20.549], [1.044, 5.11, 18.431], [9.153, 10.336, 20.209], [8.523, 1.706, 18.616], [8.143, 3.296, 24.257], [5.33, 6.795, 24.19], [0.083, 3.293, 24.2], [2.571, 5.043, 22.441], [9.036, 8.602, 18.451], [8.823, 1.89, 13.348], [6.712, 9.057, 15.627], [4.772, 4.78, 16.351], [7.656, 2.27, 15.293], [3.081, 8.615, 16.26], [8.192, 6.841, 16.597], [10.012, 6.475, 12.676], [10.166, 2.743, 11.427], [5.389, 2.109, 14.921], [9.178, 5.728, 14.473], [5.914, 5.578, 12.027], [1.073, 8.187, 12.17], [0.786, 1.856, 13.452], [2.897, 1.905, 13.274], [9.436, 8.353, 13.433], [7.016, 4.653, 15.423], [6.484, 8.467, 18.412], [6.44, 8.071, 12.262], [0.381, 6.323, 16.171], [6.772, 7.159, 14.531], [9.192, 6.804, 20.223], [6.262, 2.919, 17.375], [0.012, 2.053, 15.402], [6.656, 9.924, 13.766], [4.374, 3.685, 12.317], [4.693, 0.447, 13.606], [4.497, 1.376, 16.787], [1.375, 6.068, 13.933], [0.138, 10.592, 16.384]]}, "run_times": ["melt and quench of 2 cells with the learned potential PET-MAD, 64 runs (174 atoms): 2,757 to 5,370 s each on 4 vCPUs (AMD EPYC, Intel Xeon).", "r²SCAN relaxation, 128 runs (174 atoms): 119 to 1,285 s each on 16 vCPUs (AMD EPYC, Intel Xeon).", "HSE06 single point, 3 runs (174 atoms): 583 to 1,109 s each on 16 vCPUs (AMD EPYC, Intel Xeon)."]}